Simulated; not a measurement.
{"formula": "DyMo2SbO9", "space_group": "C2/c", "property": "relaxed structure and formation energy", "method": {"name": "r²SCAN", "program": "our DFT code", "known_error": "On compounds of trivalent lanthanides with 4f in the core in our tests, it missed measured volumes by 1.5% and five formation enthalpies by 0.1 eV per atom on average. Its competing phases and elements may have used any of our builds. Put on one zero, their energies agreed within 0.13 meV per atom in nine of ten, but about one magnetic run in fifty ended in another state."}, "notes": ["A learned potential took the relaxation's first steps, and DFT finished it. No distortion of lower symmetry was looked for, except any that an order of spins or orbitals brings, so the crystal may be unstable against one.", "The values with spin–orbit coupling rest on a further run, with no atom moved. All the others leave it out.", "The hull is built from a list of measured and predicted phases of these elements, in the same method. Most of those were relaxed by a learned potential and then loosely by DFT, which in a few left the potential's cell as it was.", "A label such as Dy1 counts that element's sites, in the structure's order.", "Our list of phases has no other structure of this formula, so none was compared.", "Dy is calculated as trivalent, with its 4f electrons held in the core, so their moment and levels are left out. Its PAW file is pslibrary's, regenerated with an added f projector that was set by agreement with VASP.", "Holding 4f in the core leaves false steps in formation energy from one lanthanide to the next. In our tests against measurement, and relative to La₂O₃, the sesquioxides in plain r²SCAN are bound too weakly by 0.4 eV for each Pr, 0.25 for Nd and 0.1 for Sm, and too strongly by up to 0.1 for Tb to Er and 0.2 for Tm. Gd's and Lu's, with 4f in the valence, are 0.15 and 0.2 too weak on that scale. The steps are smaller in alloys. The energy above the hull mostly cancels these steps. A frozen 4f shell overstates the lanthanides' contraction. In our r²SCAN tests against measured cells, insulators' volumes were typically 2% too large with Pr or Nd and 1 to 2% too small with Dy to Tm, against 0.5% too large with Y, La or Lu.", "The gap in r²SCAN is usually too narrow, but the 4f levels that are left out, above all Pr's and Tb's, can really lie inside a wide gap, and make the real one narrower still.", "Its values with spin–orbit coupling are our DFT code's without it, plus the changes that VASP finds in r²SCAN, since our DFT code can't add it with our PAW files that hold 4f electrons in the core."], "values": {"formation_energy_eV_per_atom": -2.398, "energy_above_hull_meV_per_atom": 0, "band_gap_eV": 3.44, "gap_is_direct": false, "least_direct_gap_eV": 3.49, "density_g_per_cm3": 5.1, "volume_Å3_per_atom": 15.54, "magnetic_order_without_4f_moments": "none", "formation_energy_with_spin_orbit_eV_per_atom": -2.392, "band_gap_with_spin_orbit_eV": 3.43, "least_direct_gap_with_spin_orbit_eV": 3.48, "dimensions_of_bonding": 3, "is_polar": false, "nearest_neighbours_Å": {"Mo–O": 1.73, "Sb–O": 1.99, "Dy–O": 2.3}, "neighbours": {"Dy1 and Dy2": "8 O at 2.30 to 2.43 Å", "Mo1 and Mo2": "4 O at 1.73 to 1.82 Å [MoO₄ tetrahedron, angles 100 to 115°]", "Sb": "4 O at 1.99 to 2.27 Å [SbO₄, all to one side, with angles of 73 to 149°]", "O1": "2 Sb at 1.99 and 2.08 Å (103° apart) and 1 Dy at 2.35 Å", "O2, O3, O4, O5, O6 and O7": "1 Mo at 1.73 to 1.77 Å and 1 Dy at 2.30 to 2.43 Å", "O8": "1 Mo at 1.82 Å, 1 Sb at 2.27 Å and 1 Dy at 2.35 Å", "O9": "1 Mo at 1.82 Å and 1 Sb at 2.00 Å (Mo–O–Sb 162°)"}, "shortest_distances_of_other_pairs_Å": {"Sb–Sb": 3.18, "Mo–Sb": 3.6, "Dy–Sb": 3.67, "Mo–Mo": 3.82, "Dy–Mo": 3.82}, "lowest_mixture_of_other_formulas": [{"formula": "Dy2Mo3O12", "space_group": "C2/c", "share_of_atoms": 0.654, "formation_energy_eV_per_atom": -2.746, "structure_is_from": "the Materials Project"}, {"formula": "MoSb2O6", "space_group": "P-1", "share_of_atoms": 0.346, "formation_energy_eV_per_atom": -1.727, "structure_is_from": "the Materials Project"}], "energy_above_that_mixture_meV_per_atom": -5}, "structure": {"cell": {"a": 12.901, "b": 14.098, "c": 10.708, "beta": 123.9}, "sites": [["Dy", "4e", 0, 0.1259, 0.25], ["Dy", "4e", 0, 0.6712, 0.25], ["Mo", "8f", 0.1533, 0.1066, 0.0266], ["Mo", "8f", 0.2462, 0.1882, 0.6956], ["Sb", "8f", 0.1352, 0.4821, 0.5345], ["O", "8f", 0.0183, 0.4416, 0.6012], ["O", "8f", 0.0808, 0.0143, 0.8988], ["O", "8f", 0.0831, 0.2141, 0.9339], ["O", "8f", 0.1175, 0.2625, 0.2725], ["O", "8f", 0.1339, 0.0881, 0.1757], ["O", "8f", 0.1401, 0.1651, 0.5042], ["O", "8f", 0.1785, 0.2693, 0.7545], ["O", "8f", 0.1873, 0.4085, 0.9229], ["O", "8f", 0.2135, 0.423, 0.2014]], "relaxed_in": "r²SCAN", "before_relaxation": {"source": "a calculated one from the Materials Project", "space_group": "C2/c", "cell": {"a": 13.072, "b": 14.367, "c": 10.864, "beta": 123.63}, "sites": [["Dy", "4e", 0, 0.1256, 0.25], ["Dy", "4e", 0, 0.6717, 0.25], ["Mo", "8f", 0.1527, 0.1064, 0.0251], ["Mo", "8f", 0.2457, 0.1883, 0.6929], ["Sb", "8f", 0.1353, 0.4845, 0.5358], ["O", "8f", 0.0176, 0.4406, 0.6], ["O", "8f", 0.0814, 0.014, 0.8977], ["O", "8f", 0.0843, 0.2138, 0.9316], ["O", "8f", 0.1176, 0.2613, 0.2736], ["O", "8f", 0.1317, 0.0891, 0.1736], ["O", "8f", 0.1423, 0.1633, 0.5018], ["O", "8f", 0.1744, 0.2685, 0.7482], ["O", "8f", 0.1863, 0.4079, 0.9206], ["O", "8f", 0.2134, 0.4221, 0.2026]]}}, "notes_on_the_results": {"notes": ["Through its 8 O, Dy1 shares corners with 8 Mo. Through its 8 O, Dy2 shares edges with 2 Sb, and corners with 6 Mo and 2 Sb. Through its 4 O, Mo1 shares corners with 4 Dy and 1 Sb. Through its 4 O, Mo2 shares corners with 3 Dy and 1 Sb. Through its 4 O, Sb shares edges with 1 Dy and 1 Sb, and corners with 1 Dy and 2 Mo.", "The formation energy is relative to hcp Dy (taken without spin, though weak 5d moments would lower that metal by about 20 meV per atom in r²SCAN with 4f frozen), bcc Mo, rhombohedral Sb and O₂ molecules.", "The relaxed crystal is itself among the listed phases, one from the Materials Project, and the Materials Project or the COD lists a sample in its space group.", "No moments survive from a start with parallel spins.", "The band gap is indirect, from Γ to a point near k = (0.42, 0, 0.08). At their nearest, the two edges' k-points lie 0.28 Å⁻¹ apart. The least direct gap lies at a point near k = (0.35, 0, 0.1). Here k is in the reciprocal axes of the conventional cell.", "In VASP's r²SCAN, the gap with spin–orbit coupling is 3.43 eV, against 3.44 eV without it."]}, "run_times": {"relaxation_and_ground_state": ["The learned potential PET-OMat, first guess at the structure, which DFT may not use (52 atoms): 12 s on 4 vCPUs (Intel Xeon).", "Our DFT code, r²SCAN single point, 2 runs (52 atoms): 21 s (18 k-points, spin-polarised) and 23 s (48 k-points) on 16 vCPUs (AMD EPYC).", "Our DFT code, r²SCAN relaxation (52 atoms, 18 k-points, 8 steps): 30 s on 16 vCPUs (AMD EPYC).", "Our DFT code, r²SCAN single point with band energies, 2 runs (52 atoms, 18 k-points): 22 s (bands at 16 k-points) and 41 s (bands at 59 k-points) on 16 vCPUs (AMD EPYC)."]}}